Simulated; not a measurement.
{"formula": "NaCu2NbS4", "space_group": "Ama2", "property": "elastic stiffness", "method": {"name": "r²SCAN, from the stresses under small strains with the atoms relaxed, at 0 K", "program": "dft", "known_error": "In our tests of r²SCAN on semiconductors and insulators without moments, the bulk modulus was typically 6% from the measured one (167 crystals), and the shear modulus 4%, mostly too high (57)."}, "notes": ["The remaining notes are on the crystal's structure and ground state.", "r²SCAN puts Cu's and Ag's filled d levels too high, so such a compound's gap is typically 0.6 to 1.1 eV too narrow, and can close."], "caution": "Some of these results are doubtful; see the notes after them.", "structure": {"cell": {"a": 7.526, "b": 18.361, "c": 5.542}, "sites": [["Na", "4b", 0.25, 0.171, 0], ["Cu", "4a", 0, 0, 0.0813], ["Cu", "4b", 0.25, 0.3971, 0.0673], ["Nb", "4b", 0.25, 0.3896, 0.5653], ["S", "4b", 0.25, 0.2936, 0.3066], ["S", "4b", 0.25, 0.4958, 0.3324], ["S", "8c", 0.0045, 0.3962, 0.8142]], "relaxed_in": "r²SCAN", "starting_structure": "a calculated one from the Materials Project"}, "values": {"bulk_modulus_GPa": null, "shear_modulus_GPa": null, "young_modulus_GPa": null, "poisson_ratio": null, "elastically_stable": null, "elastic_constants_GPa": null, "density_g_per_cm3": 3.22}, "ground_state": {"method": "r²SCAN", "program": "dft", "energy_above_hull_meV_per_atom": 24, "magnetic_order": "none"}, "notes_on_the_results": {"notes": ["A strain of about 1% moves atoms by up to 0.40 Å, too far for the stresses to be taken as linear in it, so there are no reliable elastic constants. The crystal is very soft along that motion, or unstable. Atoms of the site Na move furthest, one of them roughly along a, under the strain ε₂ = +1%, ε₅ = −1.5% (x along a and y in the plane of a and b).", "A linear fit to the stresses all the same gives, in GPa, C₁₁ = 27.6, C₁₂ = 8.6, C₁₃ = −0.2, C₂₂ = 14.6, C₂₃ = 0.1, C₃₃ = 74.5, C₄₄ = −5.4, C₅₅ = −46.9, C₆₆ = 6.7 (atoms relaxed under strains of about 1%, x along a and y in the plane of a and b). By those the crystal would be mechanically unstable, but such a fit can't show that it is. These numbers may be far off, and don't count as results."]}, "run_times": {"this_property": ["r²SCAN relaxation in a fixed cell for the elastic constants, 6 runs (16 atoms, 48 k-points): from 16 s (5 steps) to 75 s (9 steps) on 16 vCPUs, summing to 4.5 min."]}}